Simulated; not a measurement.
{"formula": "KTbGeS4", "space_group": "P2_1", "property": "piezoelectric response", "method": {"name": "r²SCAN+rVV10, from the Berry phases and stresses of strained cells, the Born charges and the vibrations at Γ, at 0 K, with the response to a field in r²SCAN", "program": "our DFT code", "known_error": "In our tests of r²SCAN on three crystals like wurtzite, d₃₃ was 2 to 20% from the measured one, and a soft crystal's coefficients, or those whose electrons' and atoms' parts largely cancel, can be much further off; none of those tests used our PAW files with 4f in the core."}, "notes": ["The coefficients are the independent ones of one domain, in Voigt's notation, with x along a and y in the plane of a and b. e is for a held strain, and d for a free crystal. Both change sign in the inverted crystal.", "The remaining notes are on the crystal's structure and ground state.", "Tb is calculated as trivalent, with its 4f electrons held in the core, so their moment and levels are left out. Its PAW file is pslibrary's, regenerated with an added f projector that was set by agreement with VASP.", "The gap in r²SCAN+rVV10 is usually too narrow, but the 4f levels that are left out, above all Pr's and Tb's, can really lie inside a wide gap, and make the real one narrower still."], "values": {"largest_longitudinal_e_C_per_m2": 0.29, "largest_longitudinal_d_pC_per_N": 4.1, "largest_shear_d_pC_per_N": 7.8, "size_of_hydrostatic_d_pC_per_N": 1.5, "largest_longitudinal_g_mV_m_per_N": 50.0, "largest_thickness_coupling_k2_percent": 1.2, "largest_shear_thickness_coupling_k2_percent": 1.1, "largest_clamped_film_e31f_C_per_m2": 0.18, "largest_harvesting_figure_GPa": 0.39, "e_C_per_m2": {"e14": -0.01, "e16": -0.07, "e21": 0.13, "e22": 0.29, "e23": -0.12, "e25": 0.0, "e34": -0.06, "e36": 0.03}, "d_pC_per_N": {"d14": -0.8, "d16": -3.9, "d21": 1.6, "d22": 4.1, "d23": -4.3, "d25": 1.2, "d34": -5.7, "d36": 1.7}, "elastic_constants_GPa": {"C11": 81.0, "C12": 15.6, "C13": 13.6, "C22": 74.4, "C23": 10.5, "C33": 43.1, "C44": 10.0, "C55": 15.1, "C66": 18.1, "C15": -9.7, "C25": 0.1, "C35": 0.6, "C46": 0.4}}, "structure": {"cell": {"a": 6.466, "b": 6.64, "c": 8.518, "beta": 107.81}, "sites": [["K", "2a", 0.2389, 0, 0.4374], ["Tb", "2a", 0.2707, 0.0145, 0.9478], ["Ge", "2a", 0.2782, 0.4805, 0.1781], ["S", "2a", 0.0682, 0.4172, 0.9247], ["S", "2a", 0.0769, 0.478, 0.3415], ["S", "2a", 0.4714, 0.7413, 0.7767], ["S", "2a", 0.4854, 0.7517, 0.2067]], "relaxed_in": "r²SCAN+rVV10", "starting_structure": "a measured one from the Crystallography Open Database"}, "ground_state": {"method": "r²SCAN+rVV10", "program": "our DFT code", "energy_above_hull_meV_per_atom": 0, "magnetic_order_without_4f_moments": "none"}, "notes_on_the_results": {"notes": ["The longitudinal e is largest in size along b, at +0.29 C/m². Of that, −0.16 comes from the electrons with the atoms held, and +0.45 from the atoms' shifts.", "A plate's most nearly longitudinal thickness vibration has a coupling k² of up to 1.2%, with the plate's normal along b. Along it, the static permittivity with the cell held is 10.7, and the stiffness against stretching is 74 GPa. A shear thickness vibration's k² is up to 1.1%, with the normal along (x, y, z) = (−0.06, 0.77, 0.63). Its motion is along (x, y, z) = (−0.07, −0.33, 0.94), with an e of 0.13 C/m² in size and a stiffness at zero field of 19.8 GPa. The static permittivity along that normal is 8.9.", "In a film that its substrate holds in the plane, the transverse coefficient e₃₁,f, which is the charge on its faces for a stretch in the plane, is up to 0.18 C/m² in size, with the film's normal along (x, y, z) = (−0.71, 0.54, 0.46). With that normal, e₃₁,f is +0.18 C/m² for a stretch along (x, y, z) = (0.57, 0.82, −0.09), against −0.03 for one across that. Of the +0.18, −0.08 comes from the electrons with the atoms held, and +0.26 from the atoms' shifts. The harvesting figure e₃₁,f²/ε is up to 0.39 GPa, with the normal along (x, y, z) = (−0.33, 0.39, 0.86), where e₃₁,f is 0.16 C/m² in size and the film's relative permittivity is 7.6.", "In size, the largest longitudinal d is 4.1 pC/N, along b. The largest voltage coefficient g of a plate with electrodes on its faces, which is d over the free crystal's permittivity, both along its normal, is 50.0 mV m/N, along (x, y, z) = (−0.07, 0.44, 0.89). The largest shear coefficient of any cut is 7.8 pC/N in size, with the field along (x, y, z) = (0.00, 0.85, 0.52), and the shear in a plane that contains the field. The hydrostatic coefficient, which is the polarisation that an equal pressure on all sides gives, is 1.5 pC/N in size. For a field along the polar axis, in whichever sense gives the larger result, the least of the three principal strain coefficients is −4.1 pC/N."]}, "run_times": {"this_property": ["Our DFT code, r²SCAN+rVV10 finite-difference Γ-point phonons with their ground state (14 atoms, 48 k-points): 18 min on 16 vCPUs (AMD EPYC).", "Our DFT code, r²SCAN DFPT permittivity and Born charges with their ground state (14 atoms, 48 k-points, 192-point k-mesh for the field's response in a reduced basis, 640-point k-mesh for the sum of the electric susceptibility): 2.8 min on 16 vCPUs (AMD EPYC).", "Our DFT code, r²SCAN+rVV10 single point with Berry-phase polarisation, 5 runs (14 atoms, 48 k-points): 31 to 81 s each on 4 vCPUs (Intel Xeon), summing to 4.4 min.", "Our DFT code, r²SCAN+rVV10 single point with Berry-phase polarisation, 4 runs (14 atoms, 48 k-points): 10 to 20 s each on 16 vCPUs, summing to 65 s.", "Together these used 6.1 vCPU-hours."]}}